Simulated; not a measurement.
{"formula": "Mg2(PO4)(OH)·3H2O", "space_group": "P2_1/c", "property": "refractive index and optical absorption", "method": {"name": "r²SCAN by independent particles, moved to HSE06's gap, without excitons, local fields, phonons or spin–orbit coupling", "program": "dft", "known_error": "In our tests on 54 crystals with direct gaps over 1.2 eV, it missed the refractive index measured below the gap by 3% on average, while Abbe numbers were about a quarter too high, and absorption near the edge was often only half the measured."}, "notes": ["The onsets share the error of HSE06's gap. In our tests on 19 crystals other than halides to which it gave over 6 eV, HSE06 missed the measured gap, mostly an edge of absorption, by 0.65 eV on average, and was usually too narrow.", "The remaining notes are on the crystal's structure and ground state.", "The gap in r²SCAN is typically 20 to 30% too narrow, by our tests."], "structure": {"cell": {"a": 4.704, "b": 12.91, "c": 10.42, "beta": 104.59}, "sites": [["Mg", "4e", 0.051, 0.0103, 0.1552], ["Mg", "4e", 0.0609, 0.7111, 0.5013], ["H", "4e", -0.0107, 0.1811, 0.7574], ["H", "4e", 0.0491, 0.1117, 0.4143], ["H", "4e", 0.3146, 0.1813, 0.84], ["H", "4e", 0.3436, 0.1708, 0.4537], ["H", "4e", 0.3849, 0.6059, 0.8526], ["H", "4e", 0.4337, 0.5653, 0.5251], ["H", "4e", 0.4432, 0.0083, 0.6796], ["P", "4e", 0.4011, 0.6776, 0.2765], ["O", "4e", 0.1226, 0.1469, 0.8357], ["O", "4e", 0.1692, 0.1552, 0.4851], ["O", "4e", 0.2089, 0.5797, 0.2389], ["O", "4e", 0.2259, 0.5639, 0.5166], ["O", "4e", 0.2603, 0.7461, 0.8572], ["O", "4e", 0.2898, 0.1465, 0.142], ["O", "4e", 0.3619, 0.5346, 0.8212], ["O", "4e", 0.4162, 0.7326, 0.1464]], "relaxed_in": "r²SCAN", "starting_structure": "a measured one from the Crystallography Open Database"}, "values": {"refractive_index_at_long_wavelengths": 1.53, "electronic_permittivity": 2.35, "refractive_index_at_589_nm": 1.54, "refractive_index_at_589_nm_by_polarisation": {"at 7° from c": 1.53, "along b": 1.54, "nearly perpendicular to the bc plane": 1.55}, "birefringence_at_long_wavelengths": 0.027, "birefringence_at_589_nm": 0.026, "abbe_number": 86, "onset_of_direct_absorption_at_1_per_μm_eV": 7.6, "onset_above_band_gap_eV": 0.56, "onset_of_direct_absorption_at_10_per_μm_eV": 8.61, "direct_absorption_at_589_nm_per_μm": 0, "efficiency_of_an_ideal_solar_cell_0.5_μm_thick_by_direct_absorption_percent": 0.0}, "measured": ["Measured: refractive index 1.542 (kovdorskite, at 589 nm, single value given for monoclinic crystal)."], "ground_state": {"method": "r²SCAN", "program": "dft", "energy_above_hull_meV_per_atom": 0, "magnetic_order": "none"}, "notes_on_the_results": {"notes": ["Every transition is moved up by 1.16 eV, which makes the least direct gap 7.04 eV, as in HSE06. That is also its band gap.", "The transition across r²SCAN's least direct gap, at Γ, is weak: its Kane energy 2|p|²/m is 0.06 eV, as a mean over polarisations. The first transition at that point whose mean Kane energy is 1 eV or more lies 0.56 eV higher.", "Direct absorption that is under 1 per μm, but can still matter in a thick piece, begins at the least direct gap of 7.04 eV.", "Some polarisation reaches 1 per μm at 7.47 eV, and at 7.98 eV all of them do, a spread of 0.51 eV. The first polarisation lies at 32° from c and the last at 3° from a, 69° apart.", "Up to 14 eV, the mean ε₂, smoothed by 0.1 eV, has a peak of 2.6 at 12.0 eV."]}, "run_times": {"this_property": ["HSE06 single point with band energies (72 atoms, 12 k-points, bands at 7 k-points): 31 s on 32 vCPUs (AMD EPYC).", "r²SCAN single point with independent-particle optics (72 atoms, 36 k-points, 18-point k-mesh for the optics, 328 bands, k·p interpolation between the k-points): 83 s on 16 vCPUs (AMD EPYC).", "r²SCAN single point with independent-particle optics (72 atoms, 36 k-points, 1 k-point for the optics, 118 empty bands): 37 s on 16 vCPUs (AMD EPYC).", "Together these used 49 vCPU-minutes."]}}